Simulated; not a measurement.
{"material": "Ge/In₀.₆₈₇₅Al₀.₃₁₂₅P on Ge(110)", "family": "junctions between semiconductors of different families", "design": {"substrate": "Ge", "face": "110", "first": "Ge", "second": "In0.6875Al0.3125P"}, "junction": "Ge/In₀.₆₈₇₅Al₀.₃₁₂₅P on Ge(110)", "substrate": "Ge", "face": "110", "method": "VASP. Each layer is strained to the substrate's lattice and relaxed in r²SCAN+rVV10. Its band edges are HSE06's, plus the shift that spin–orbit coupling gives the valence edge in r²SCAN. A superlattice of the two, relaxed in r²SCAN, lines them up. An alloy's conduction edge is the centre of its lowest unfolded valley. Its valence edge comes from the centre of its cell's three top levels, split again by the standard three-band formula, with its parents' calculated splitting under this strain and the cell's own strength of spin–orbit coupling.", "check_against_measurements": {"summary": "Against 14 measured junctions between families, the barrier for holes missed by 0.38 eV on average and by up to 0.75. Ten have germanium or its tin alloy as one side, six of them from one laboratory, and all ten steps came out too large in size. Only two join a III–V to a II–VI, and both came out about 0.2 eV too small. The other two, with silicon and copper chloride, came out 0.6 eV too small, and silicon-rich layers were left out of these rules after that was seen. Ten were measured on (001), where the offset depends on the interface's make-up, and all were calculated on (110). Barriers for electrons missed by 0.34 on average, their changes were no better than predicting none, and the gaps weren't scored.", "properties": {"barrier for holes": {"bar": "missed, with values 0.38 eV off on average against a bar of 0.34, though its error in a change is 0.17 where predicting no change has 0.49", "least_change_taken_as_resolved": "0.65 eV"}}, "failed": {"barrier for electrons": "an error in a change of 0.34 eV, against a bar of 0.17 and 0.33 for predicting no change"}}, "limits": "The atoms are at rest and the interfaces abrupt. Each layer is taken as coherent and uniform, whether or not it could be grown so. This method's gaps are mostly too small, by up to about 0.3 eV in cubic III–V compounds, 0.5 in cubic II–VI ones and 0.9 in ZnO, so it can close a narrow gap that is really open. Real interfaces between families mix and dope each other, which is left out. Against the centre of the top levels in cells of 256 atoms, in r²SCAN without spin–orbit coupling, an alloy's valence edge was mostly within 0.04 eV, but up to 0.12 too low in alloys of very unlike anions, whose highest, partly localised level lay up to 0.18 above it. The small cell also mixes the valleys, so the conduction edge can lie 0.3 eV above the cell's lowest level, and is then uncertain by about 0.1.", "definition": "A barrier is the step in energy that a carrier meets in passing from the first layer into the second, as the mean of the superlattice's two interfaces. For electrons it is the second layer's conduction edge less the first's, and for holes the first layer's valence edge less the second's.", "barriers_eV": {"HSE06": {"electrons": 0.223, "holes": 0.98}, "HSE06 with spin–orbit coupling": {"electrons": 0.223, "holes": 1.064}}, "alignment_as_calculated": "of type I, with both carriers in the first layer, though its smaller barrier is near enough to zero for the method's error to change the type", "first_layer": {"material": "Ge", "cell": "four atoms", "unstrained_a_by_Vegards_law_A": 5.65, "mean_strain_in_plane_percent": 0.0, "strain_along_growth_axis_percent": -0.0, "mean_tensile_stress_in_plane_GPa": -0.1, "mean_bond_lengths_A": {"Ge–Ge": 2.447}, "band_gap_eV": {"HSE06": 0.812, "HSE06 with spin–orbit coupling": 0.716}, "HSE06_valleys_above_conduction_edge_eV": {"L": [-0.0, -0.0, 0.0, 0.0], "Γ": [0.09], "Δ": [0.24, 0.24, 0.24], "X": [0.44, 0.44, 0.44]}, "r2SCAN_splitting_of_top_two_valence_bands_eV": 0.0, "structure_before_relaxing": {"cell_A": [[3.995, 0.0, 0.0], [0.0, 5.65, 0.0], [0.0, 0.0, 3.995]], "symbols": ["Ge", "Ge", "Ge", "Ge"], "positions_A": [[0.0, 0.0, 0.999], [0.0, 1.412, 2.996], [1.998, 2.825, 2.996], [1.998, 4.238, 0.999]]}, "structure_after_relaxing": {"cell_A": [[3.995, 0.0, 0.0], [0.0, 5.65, 0.0], [0.0, 0.0, 3.995]], "symbols": ["Ge", "Ge", "Ge", "Ge"], "positions_A": [[0.0, 0.0, 0.999], [0.0, 1.412, 2.996], [1.998, 2.825, 2.996], [1.998, 4.238, 0.999]]}}, "second_layer": {"material": "In0.6875Al0.3125P", "cell": "one special quasirandom structure of 32 atoms", "unstrained_a_by_Vegards_law_A": 5.753, "mean_strain_in_plane_percent": -1.79, "strain_along_growth_axis_percent": 1.14, "mean_tensile_stress_in_plane_GPa": -2.6, "mean_bond_lengths_A": {"Al–P": 2.374, "In–P": 2.519}, "band_gap_eV": {"HSE06": 2.015, "HSE06 with spin–orbit coupling": 2.003}, "HSE06_valleys_above_conduction_edge_eV": {"X": [0.2, 0.2, 0.0], "Δ": [0.3, 0.3, 0.1], "Γ": [0.14], "L": [0.64, 0.63, 0.39, 0.36]}, "splitting_of_top_two_valence_bands_from_its_parents_under_this_strain_eV": 0.069, "small_cells_own_highest_level_above_the_valence_edge_eV": 0.011, "structure_before_relaxing": {"cell_A": [[7.99, 0.0, 0.0], [0.0, 11.3, 0.0], [0.0, 0.0, 8.225]], "symbols": ["In", "P", "In", "P", "Al", "P", "In", "P", "In", "P", "In", "P", "In", "P", "Al", "P", "In", "P", "In", "P", "In", "P", "In", "P", "In", "P", "Al", "P", "Al", "P", "Al", "P"], "positions_A": [[0.0, 0.0, 1.028], [0.0, 1.412, 3.084], [1.998, 2.825, 3.084], [1.998, 4.238, 1.028], [0.0, 0.0, 5.14], [0.0, 1.412, 7.197], [1.998, 2.825, 7.197], [1.998, 4.238, 5.14], [0.0, 5.65, 1.028], [0.0, 7.062, 3.084], [1.998, 8.475, 3.084], [1.998, 9.888, 1.028], [0.0, 5.65, 5.14], [0.0, 7.062, 7.197], [1.998, 8.475, 7.197], [1.998, 9.888, 5.14], [3.995, 0.0, 1.028], [3.995, 1.412, 3.084], [5.993, 2.825, 3.084], [5.993, 4.238, 1.028], [3.995, 0.0, 5.14], [3.995, 1.412, 7.197], [5.993, 2.825, 7.197], [5.993, 4.238, 5.14], [3.995, 5.65, 1.028], [3.995, 7.062, 3.084], [5.993, 8.475, 3.084], [5.993, 9.888, 1.028], [3.995, 5.65, 5.14], [3.995, 7.062, 7.197], [5.993, 8.475, 7.197], [5.993, 9.888, 5.14]]}, "structure_after_relaxing": {"cell_A": [[7.99, 0.0, 0.0], [0.0, 11.3, 0.0], [0.0, 0.0, 8.229]], "symbols": ["In", "P", "In", "P", "Al", "P", "In", "P", "In", "P", "In", "P", "In", "P", "Al", "P", "In", "P", "In", "P", "In", "P", "In", "P", "In", "P", "Al", "P", "Al", "P", "Al", "P"], "positions_A": [[-0.023, -0.066, 1.012], [0.0, 1.275, 3.199], [1.988, 2.84, 3.123], [1.989, 4.252, 1.03], [-0.02, -0.07, 5.16], [-0.012, 1.305, 7.086], [1.987, 2.847, 7.163], [2.096, 4.369, 5.142], [-0.014, 5.748, 1.007], [-0.098, 7.144, 3.084], [2.006, 8.499, 3.122], [2.007, 9.751, 0.925], [-0.014, 5.747, 5.162], [0.0, 7.23, 7.198], [2.001, 8.485, 7.166], [1.899, 9.869, 5.251], [4.017, -0.071, 1.013], [3.992, 1.342, 3.087], [6.0, 2.833, 3.125], [6.002, 4.225, 1.025], [4.017, -0.073, 5.16], [4.002, 1.373, 7.201], [6.001, 2.845, 7.166], [5.893, 4.342, 5.153], [4.011, 5.756, 1.008], [4.095, 7.081, 3.196], [5.988, 8.485, 3.118], [5.981, 9.662, 1.03], [4.011, 5.746, 5.157], [3.997, 7.166, 7.083], [5.991, 8.486, 7.169], [6.092, 9.778, 5.144]]}}, "superlattice_before_relaxing": {"cell_A": [[7.99, 0.0, 0.0], [0.0, 11.3, 0.0], [0.0, 0.0, 32.438]], "symbols": ["Ge", "Ge", "Ge", "Ge", "Ge", "Ge", "Ge", "Ge", "Ge", "Ge", "Ge", "Ge", "Ge", "Ge", "Ge", "Ge", "Ge", "Ge", "Ge", "Ge", "Ge", "Ge", "Ge", "Ge", "Ge", "Ge", "Ge", "Ge", "Ge", "Ge", "Ge", "Ge", "Ge", "Ge", "Ge", "Ge", "Ge", "Ge", "Ge", "Ge", "Ge", "Ge", "Ge", "Ge", "Ge", "Ge", "Ge", "Ge", "Ge", "Ge", "Ge", "Ge", "Ge", "Ge", "Ge", "Ge", "Ge", "Ge", "Ge", "Ge", "Ge", "Ge", "Ge", "Ge", "In", "P", "In", "P", "Al", "P", "In", "P", "In", "P", "In", "P", "In", "P", "Al", "P", "In", "P", "In", "P", "In", "P", "In", "P", "In", "P", "Al", "P", "Al", "P", "Al", "P", "In", "P", "In", "P", "Al", "P", "In", "P", "In", "P", "In", "P", "In", "P", "Al", "P", "In", "P", "In", "P", "In", "P", "In", "P", "In", "P", "Al", "P", "Al", "P", "Al", "P"], "positions_A": [[7.99, 0.0, 0.999], [7.99, 1.412, 2.996], [1.998, 2.825, 2.996], [1.998, 4.238, 0.999], [7.99, 0.0, 4.994], [7.99, 1.412, 6.992], [1.998, 2.825, 6.992], [1.998, 4.238, 4.994], [7.99, 0.0, 8.989], [7.99, 1.412, 10.987], [1.998, 2.825, 10.987], [1.998, 4.238, 8.989], [7.99, 0.0, 12.984], [7.99, 1.412, 14.982], [1.998, 2.825, 14.982], [1.998, 4.238, 12.984], [7.99, 5.65, 0.999], [7.99, 7.062, 2.996], [1.998, 8.475, 2.996], [1.998, 9.888, 0.999], [7.99, 5.65, 4.994], [7.99, 7.062, 6.992], [1.998, 8.475, 6.992], [1.998, 9.888, 4.994], [7.99, 5.65, 8.989], [7.99, 7.062, 10.987], [1.998, 8.475, 10.987], [1.998, 9.888, 8.989], [7.99, 5.65, 12.984], [7.99, 7.062, 14.982], [1.998, 8.475, 14.982], [1.998, 9.888, 12.984], [3.995, 0.0, 0.999], [3.995, 1.412, 2.996], [5.993, 2.825, 2.996], [5.993, 4.238, 0.999], [3.995, 0.0, 4.994], [3.995, 1.412, 6.992], [5.993, 2.825, 6.992], [5.993, 4.238, 4.994], [3.995, 0.0, 8.989], [3.995, 1.412, 10.987], [5.993, 2.825, 10.987], [5.993, 4.238, 8.989], [3.995, 0.0, 12.984], [3.995, 1.412, 14.982], [5.993, 2.825, 14.982], [5.993, 4.238, 12.984], [3.995, 5.65, 0.999], [3.995, 7.062, 2.996], [5.993, 8.475, 2.996], [5.993, 9.888, 0.999], [3.995, 5.65, 4.994], [3.995, 7.062, 6.992], [5.993, 8.475, 6.992], [5.993, 9.888, 4.994], [3.995, 5.65, 8.989], [3.995, 7.062, 10.987], [5.993, 8.475, 10.987], [5.993, 9.888, 8.989], [3.995, 5.65, 12.984], [3.995, 7.062, 14.982], [5.993, 8.475, 14.982], [5.993, 9.888, 12.984], [7.967, 11.234, 16.993], [0.0, 1.275, 19.179], [1.988, 2.84, 19.103], [1.989, 4.252, 17.01], [7.971, 11.23, 21.14], [7.978, 1.305, 23.067], [1.987, 2.847, 23.144], [2.096, 4.369, 21.122], [7.976, 5.748, 16.987], [7.892, 7.144, 19.065], [2.006, 8.499, 19.103], [2.007, 9.751, 16.905], [7.976, 5.747, 21.142], [0.0, 7.23, 23.179], [2.001, 8.485, 23.147], [1.899, 9.869, 21.231], [4.017, 11.229, 16.993], [3.992, 1.342, 19.067], [6.0, 2.833, 19.106], [6.002, 4.225, 17.006], [4.017, 11.227, 21.141], [4.002, 1.373, 23.181], [6.001, 2.845, 23.146], [5.893, 4.342, 21.133], [4.011, 5.756, 16.989], [4.095, 7.081, 19.177], [5.988, 8.485, 19.099], [5.981, 9.662, 17.01], [4.011, 5.746, 21.137], [3.997, 7.166, 23.064], [5.991, 8.486, 23.149], [6.092, 9.778, 21.124], [7.967, 11.234, 25.221], [0.0, 1.275, 27.408], [1.988, 2.84, 27.332], [1.989, 4.252, 25.239], [7.971, 11.23, 29.369], [7.978, 1.305, 31.295], [1.987, 2.847, 31.373], [2.096, 4.369, 29.351], [7.976, 5.748, 25.216], [7.892, 7.144, 27.294], [2.006, 8.499, 27.332], [2.007, 9.751, 25.134], [7.976, 5.747, 29.371], [0.0, 7.23, 31.407], [2.001, 8.485, 31.375], [1.899, 9.869, 29.46], [4.017, 11.229, 25.222], [3.992, 1.342, 27.296], [6.0, 2.833, 27.335], [6.002, 4.225, 25.234], [4.017, 11.227, 29.369], [4.002, 1.373, 31.41], [6.001, 2.845, 31.375], [5.893, 4.342, 29.362], [4.011, 5.756, 25.218], [4.095, 7.081, 27.405], [5.988, 8.485, 27.327], [5.981, 9.662, 25.239], [4.011, 5.746, 29.366], [3.997, 7.166, 31.293], [5.991, 8.486, 31.378], [6.092, 9.778, 29.353]]}, "superlattice_after_relaxing": {"cell_A": [[7.99, 0.0, 0.0], [0.0, 11.3, 0.0], [0.0, 0.0, 32.438]], "symbols": ["Ge", "Ge", "Ge", "Ge", "Ge", "Ge", "Ge", "Ge", "Ge", "Ge", "Ge", "Ge", "Ge", "Ge", "Ge", "Ge", "Ge", "Ge", "Ge", "Ge", "Ge", "Ge", "Ge", "Ge", "Ge", "Ge", "Ge", "Ge", "Ge", "Ge", "Ge", "Ge", "Ge", "Ge", "Ge", "Ge", "Ge", "Ge", "Ge", "Ge", "Ge", "Ge", "Ge", "Ge", "Ge", "Ge", "Ge", "Ge", "Ge", "Ge", "Ge", "Ge", "Ge", "Ge", "Ge", "Ge", "Ge", "Ge", "Ge", "Ge", "Ge", "Ge", "Ge", "Ge", "In", "P", "In", "P", "Al", "P", "In", "P", "In", "P", "In", "P", "In", "P", "Al", "P", "In", "P", "In", "P", "In", "P", "In", "P", "In", "P", "Al", "P", "Al", "P", "Al", "P", "In", "P", "In", "P", "Al", "P", "In", "P", "In", "P", "In", "P", "In", "P", "Al", "P", "In", "P", "In", "P", "In", "P", "In", "P", "In", "P", "Al", "P", "Al", "P", "Al", "P"], "positions_A": [[7.991, 0.022, 0.931], [7.989, 1.554, 2.887], [1.995, 2.982, 2.98], [1.985, 4.385, 0.988], [7.989, 0.161, 4.924], [7.988, 1.563, 6.943], [1.996, 2.976, 6.992], [1.994, 4.374, 4.989], [7.988, 0.148, 8.946], [7.988, 1.56, 10.948], [1.996, 2.975, 10.987], [1.995, 4.395, 8.987], [7.991, 0.159, 12.953], [7.981, 1.511, 14.98], [1.995, 2.91, 14.961], [1.994, 4.392, 12.994], [7.991, 5.802, 1.039], [7.99, 7.244, 3.001], [1.997, 8.641, 2.992], [2.009, 9.912, 0.917], [7.988, 5.79, 4.965], [7.989, 7.216, 6.95], [1.997, 8.63, 6.97], [1.999, 10.052, 4.98], [7.988, 5.809, 8.946], [7.99, 7.218, 10.935], [1.997, 8.628, 10.982], [1.998, 10.036, 8.976], [7.991, 5.806, 12.915], [7.99, 7.177, 14.911], [1.998, 8.561, 14.932], [1.999, 10.053, 12.981], [3.994, 0.031, 1.026], [3.995, 1.565, 2.945], [5.994, 2.982, 2.989], [6.003, 4.394, 1.007], [3.995, 0.165, 4.956], [3.995, 1.567, 6.958], [5.992, 2.976, 6.993], [5.994, 4.374, 4.994], [3.995, 0.149, 8.946], [3.995, 1.565, 10.933], [5.992, 2.976, 10.981], [5.993, 4.395, 8.984], [3.993, 0.162, 12.923], [4.002, 1.522, 14.929], [5.993, 2.915, 14.926], [5.994, 4.403, 12.976], [3.993, 5.789, 0.951], [3.993, 7.231, 2.945], [5.99, 8.64, 2.968], [5.98, 9.916, 0.883], [3.995, 5.787, 4.933], [3.994, 7.211, 6.935], [5.991, 8.63, 6.97], [5.989, 10.048, 4.968], [3.995, 5.808, 8.945], [3.993, 7.214, 10.948], [5.991, 8.627, 11.007], [5.99, 10.033, 8.987], [3.992, 5.804, 12.943], [3.993, 7.165, 14.96], [5.991, 8.559, 14.989], [5.989, 10.055, 13.021], [7.959, 11.227, 17.059], [0.002, 1.144, 19.295], [1.992, 2.68, 19.12], [1.996, 4.08, 16.994], [7.974, 11.068, 21.211], [7.98, 1.155, 23.119], [1.99, 2.698, 23.143], [2.098, 4.231, 21.125], [7.975, 5.602, 16.956], [7.894, 6.972, 19.067], [2.003, 8.345, 19.102], [1.998, 9.727, 16.96], [7.977, 5.607, 21.169], [0.002, 7.075, 23.218], [2.002, 8.33, 23.17], [1.899, 9.7, 21.249], [4.024, 11.217, 16.961], [3.991, 1.187, 19.13], [5.996, 2.672, 19.111], [5.995, 4.05, 16.968], [4.018, 11.059, 21.189], [4.005, 1.221, 23.218], [6.002, 2.699, 23.144], [5.893, 4.202, 21.13], [4.011, 5.615, 17.052], [4.096, 6.931, 19.235], [5.996, 8.324, 19.13], [5.986, 9.629, 17.105], [4.012, 5.606, 21.186], [3.999, 7.013, 23.112], [5.993, 8.33, 23.174], [6.099, 9.617, 21.155], [7.969, 11.088, 25.267], [0.004, 1.132, 27.449], [1.992, 2.693, 27.332], [1.992, 4.098, 25.24], [7.974, 11.074, 29.397], [7.982, 1.185, 31.314], [1.98, 2.765, 31.402], [2.097, 4.226, 29.337], [7.978, 5.592, 25.257], [7.894, 6.985, 27.344], [2.006, 8.344, 27.329], [2.008, 9.607, 25.147], [7.973, 5.595, 29.438], [-0.002, 7.092, 31.509], [2.006, 8.384, 31.402], [1.899, 9.709, 29.456], [4.019, 11.086, 25.269], [3.993, 1.187, 27.358], [5.999, 2.684, 27.342], [6.003, 4.07, 25.24], [4.019, 11.075, 29.443], [3.998, 1.258, 31.486], [6.008, 2.763, 31.443], [5.891, 4.185, 29.368], [4.013, 5.599, 25.256], [4.098, 6.934, 27.439], [5.993, 8.329, 27.313], [5.983, 9.518, 25.247], [4.013, 5.591, 29.394], [3.998, 7.022, 31.343], [5.987, 8.392, 31.349], [6.097, 9.626, 29.313]]}, "run_times": ["r²SCAN+rVV10 relaxation of a strained layer in VASP, 2 runs (4 to 32 atoms): 65 to 1,216 s each on 16 vCPUs (Intel Xeon).", "r²SCAN and HSE06 levels of a strained layer in VASP, 2 runs (4 to 32 atoms): 246 to 1,041 s each on 16 vCPUs (Intel Xeon).", "r²SCAN levels of a strained layer, without and with spin–orbit coupling, in VASP, 2 runs (4 to 32 atoms): 62 to 472 s each on 16 vCPUs (Intel Xeon).", "r²SCAN relaxation of the superlattice in VASP (128 atoms): 2,203 s on 60 vCPUs (Intel Xeon)."]}